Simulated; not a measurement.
{"formula": "V3Pd", "space_group": "Pm-3n", "property": "vacancy", "of": {"defect": "V vacancy", "charge": 0}, "method": {"name": "r²SCAN supercell, relaxed in a fixed cell", "program": "dft", "known_error": "In 25 pure metals the vacancy's energy was 0.3 eV from the measured one on average and up to 1.1 eV off; no alloy or metallic compound was checked, and of magnetic compounds only two oxides, whose O vacancies were 0.3 and 0.9 eV too high."}, "notes": ["The remaining notes are on the crystal's structure and ground state.", "r²SCAN can give a metal moments that are too large, or that the real one lacks, and can choose the wrong order."], "caution": "The crystal's structure or ground state is in some doubt; see the notes after the results.", "values": {"formation_energy_with_its_atom_put_in_its_element_eV": null, "element_as": null, "change_of_net_moment_muB": null}, "structure": {"cell": {"a": 4.799}, "sites": [["V", "6c", 0.25, 0, 0.5], ["Pd", "2a", 0, 0, 0]], "relaxed_in": "r²SCAN", "starting_structure": "a measured one from the Crystallography Open Database"}, "ground_state": {"method": "r²SCAN", "program": "dft", "energy_above_hull_meV_per_atom": 4, "magnetic_order": "antiferromagnetic"}, "notes_on_the_results": {"notes": ["Its energy isn't settled. It changes the moments of atoms over 5.4 Å away by up to 0.5 μB, so the supercell has left the crystal's magnetic state. In a supercell of 64 atoms that repeats every 9.6 Å, the calculation gave 2.54 eV for the vacancy on V, against bcc V (space group Im-3m). The cell's net moment changed by 2.70 μB. A lone vacancy's energy in this crystal may be very different, so nothing here counts as a value. A learned potential (PET-OMat) gave DFT its first guess.", "The remaining notes are on the crystal's structure and ground state.", "Learned potentials relaxed some other structures of this formula and put them higher, and DFT didn't calculate them, so one may still be lower."]}, "run_times": {"this_property": ["The learned potential PET-OMat, relaxations of a supercell with a vacancy (63 atoms, 2 defect positions): 26 s on 16 vCPUs (Intel Xeon).", "r²SCAN relaxation in a fixed cell, 3 runs (16 k-points, spin-polarised): from 3.9 min (64 atoms, 4 steps) to 5.8 min (63 atoms, 6 steps) on 16 vCPUs (AMD EPYC), summing to 15 min.", "r²SCAN single point, 4 runs (spin-polarised): from 93 s (8 atoms, 1,440 k-points) to 3.3 min (63 atoms, 16 k-points) on 16 vCPUs (AMD EPYC), summing to 10 min.", "r²SCAN single point (8 atoms, 128 k-points, spin-polarised): 14 s on 4 vCPUs (AMD EPYC).", "r²SCAN single point, 2 runs (63 atoms, 180 k-points, spin-polarised): 8.1 to 11 min each on 32 vCPUs (AMD EPYC).", "Together these used 17 vCPU-hours.", "Its runs, timed or not, include those on the perfect crystal, but not any shared ones behind its element's energy."]}}